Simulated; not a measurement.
{"formula": "La2C", "space_group": "Cmce", "property": "one free layer's structure and bands, and the energy to peel it off the crystal", "method": {"name": "r²SCAN+rVV10", "program": "dft", "known_error": "Layers with moments or a Hubbard U are all but untested against measurement, and in our tests of r²SCAN+rVV10 on others its exfoliation energies lay within the wide scatter of measurements for three crystals and 35% under the one measurement for a fourth, and of gapless layers only graphene has been compared, whose work function it put 0.3 eV too low."}, "notes": ["The layer's values leave out spin–orbit coupling.", "r²SCAN can give a metal moments that the real one lacks, so the layer's may be false, and so may the bands that it has with them.", "The layer was relaxed with about 14 Å of vacuum between its images, keeping its symmetry, and wasn't tested for distortions or unstable vibrations. Its cell is converged to about 0.3% by its stress, with any steps made between relaxations in fixed cells.", "The space group and the ground state are the bulk crystal's, as are the sizes of the errors in the later notes, though their warnings about the method hold for the layer too."], "caution": "Some of these results are doubtful; see the notes after them.", "values": {"exfoliation_energy_meV_per_Å2": 69.4, "exfoliation_energy_meV_per_atom": 278, "layer_band_gap_eV": 0.0, "layer_states_at_fermi_level_per_eV_per_atom": 0.59, "layer_work_function_eV": 3.29, "layer_magnetic_order": "ferromagnetic", "layer_net_moment_μB_per_formula_unit": 0.65, "layer_thickness_between_outermost_nuclei_Å": 2.9, "layer_strain_when_freed_percent": {"least": -1.2, "greatest": -0.8}, "layer_spacing_in_the_crystal_Å": 6.88, "shortest_contact_between_layers_Å": 4.39}, "structure": {"free_layer": {"layer_group_in_its_standard_setting": "p-3m1", "cell": {"a": 3.684, "b": 3.684, "gamma": 120.0}, "columns": ["element", "x", "y", "height_Å"], "atoms": [["La", 0.6667, 0.3333, -1.448], ["La", 0.3333, 0.6667, 1.448], ["C", 0.0, 0.0, 0.0]], "relaxed_in": "r²SCAN+rVV10"}, "bulk_crystal": {"cell": {"a": 3.712, "b": 6.461, "c": 13.764}, "sites": [["La", "8f", 0, 0.1642, 0.3947], ["C", "4a", 0, 0, 0]], "relaxed_in": "r²SCAN+rVV10", "starting_structure": "a calculated one from the Alexandria database"}}, "ground_state": {"method": "r²SCAN+rVV10", "program": "dft", "energy_above_hull_meV_per_atom": 0, "magnetic_order": "none"}, "notes_on_the_results": {"notes": ["Those differ slightly, which adds to the error of any difference between the runs, and can by itself fail a check.", "Unlike the crystal, the free layer has moments, from a start with parallel spins, which alone was tried.", "The shortest contact between the crystal's layers is La–La, which may be partly a chemical bond, unlike those in the van der Waals crystals of our tests."]}, "run_times": {"this_property": ["r²SCAN+rVV10 single point, 12 runs (6 atoms, 1,125 k-points): 12 to 52 s each on 16 vCPUs (AMD EPYC), summing to 5.5 min.", "r²SCAN+rVV10 single point, 3 runs (3 atoms, 225 k-points, cell with vacuum): from 12 s to 3.2 min (spin-polarised) on 4 vCPUs (AMD EPYC), summing to 4.4 min.", "r²SCAN+rVV10 single point (3 atoms, 225 k-points, spin-polarised, cell with vacuum): 50 s on 16 vCPUs (AMD EPYC).", "r²SCAN+rVV10 relaxation in a fixed cell, 9 runs (3 atoms, 225 k-points, cell with vacuum): from 14 s (3 steps) to 2.4 min (spin-polarised, 5 steps) on 16 vCPUs (AMD EPYC), summing to 10 min.", "r²SCAN+rVV10 relaxation in a fixed cell, 2 runs (3 atoms, 225 k-points, cell with vacuum, 3 steps): 21 to 27 s each on 4 vCPUs (AMD EPYC).", "r²SCAN+rVV10 single point with band energies, 3 runs (3 atoms, 225 k-points, bands at 138 k-points, spin-polarised, cell with vacuum): 24 to 44 s each on 16 vCPUs (AMD EPYC), summing to 1.7 min.", "Together these used 5.1 vCPU-hours."]}}